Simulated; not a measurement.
{"formula": "C16H9NO6", "space_group": "Pc", "property": "refractive index and optical absorption", "method": {"name": "r²SCAN+rVV10 by independent particles, moved to HSE06's gap, without excitons, local fields, phonons or spin–orbit coupling", "program": "dft", "known_error": "In our tests on three crystals of molecules or rare-gas atoms the refractive index was 6 to 9% too high, partly because their relaxed cells are denser than the measured ones."}, "notes": ["Local fields, which are strong in a molecule or a molecular ion, would lower the index most along its bonds, and can halve the birefringence, though they hardly changed a carbonate's.", "The onsets rest on HSE06's gap, which is too narrow in such crystals, and leave out excitons, which lower a real edge and so take back much of that error, or reverse it. In our two tests, that gap lay 0.3 and 0.4 eV above the measured edge of absorption.", "Coordinates of k are in the reciprocal axes of the conventional cell."], "caution": "The crystal's structure or ground state is in some doubt; see the notes after the results.", "structure": {"cell": {"a": 5.588, "b": 7.27, "c": 15.411, "beta": 92.25}, "sites": [["C", "2a", 0, 0.0023, 0], ["C", "2a", 0.013, 0.501, 0.1702], ["C", "2a", 0.0551, 0.0055, 0.5897], ["C", "2a", 0.0904, 0.1157, 0.3529], ["C", "2a", 0.1466, 0.1011, 0.4456], ["C", "2a", 0.2559, 0.0985, 0.622], ["C", "2a", 0.3464, 0.198, 0.479], ["C", "2a", 0.4048, 0.1937, 0.5668], ["C", "2a", 0.5735, 0.3193, 0.152], ["C", "2a", 0.6416, 0.3957, 0.2314], ["C", "2a", 0.6623, 0.2358, 1.0005], ["C", "2a", 0.7338, 0.0689, 0.8701], ["C", "2a", 0.7296, 0.3253, 0.0835], ["C", "2a", 0.7988, 0.1028, 0.9601], ["C", "2a", 0.8616, 0.4831, 0.2389], ["C", "2a", 0.9477, 0.4192, 0.0919], ["H", "2a", 0.0653, 0.4251, 0.0377], ["H", "2a", 0.1822, 0.4291, 0.6799], ["H", "2a", 0.296, 0.0977, 0.6915], ["H", "2a", 0.4528, 0.2764, 0.4347], ["H", "2a", 0.4039, 0.2481, 0.1445], ["H", "2a", 0.4393, 0.2451, 0.906], ["H", "2a", 0.5618, 0.2659, 0.5928], ["H", "2a", 0.5278, 0.3846, 0.2862], ["H", "2a", 0.9419, 0.0609, 0.1356], ["O", "2a", 0.1075, 0.3367, 0.8268], ["O", "2a", 0.2066, 0.1949, 0.3002], ["O", "2a", 0.4615, 0.3007, 0.9659], ["O", "2a", 0.5581, 0.1344, 0.8306], ["O", "2a", 0.8553, 0.4828, 0.3881], ["O", "2a", 0.8782, 0.0375, 0.3216], ["N", "2a", 0.9464, 0.4517, 0.8237]], "relaxed_in": "r²SCAN+rVV10", "starting_structure": "a measured one from the Crystallography Open Database"}, "values": {"refractive_index_at_long_wavelengths": 1.9, "electronic_permittivity": 3.61, "refractive_index_at_589_nm": 2.02, "refractive_index_at_589_nm_by_polarisation": {"along b": 1.88, "nearly perpendicular to the bc plane": 1.99, "at 4° from c": 2.18}, "birefringence_at_long_wavelengths": 0.268, "birefringence_at_589_nm": 0.306, "abbe_number": null, "onset_of_direct_absorption_at_1_per_μm_eV": 2.71, "onset_above_band_gap_eV": 0.19, "onset_of_direct_absorption_at_10_per_μm_eV": 2.77, "direct_absorption_at_589_nm_per_μm": 0, "efficiency_of_an_ideal_solar_cell_0.5_μm_thick_by_direct_absorption_percent": 6.1}, "ground_state": {"method": "r²SCAN+rVV10", "program": "dft", "energy_above_hull_meV_per_atom": 335, "magnetic_order": "none"}, "notes_on_the_results": {"notes": ["Every transition is moved up by 0.75 eV, which makes the least direct gap 2.71 eV, as in HSE06. The band gap in HSE06 is 2.52 eV, and without phonons nothing is absorbed between the two.", "The transition across r²SCAN+rVV10's least direct gap, at the zone-boundary point k = (0, 0.5, 0), is weak: its Kane energy 2|p|²/m is 0.22 eV, as a mean over polarisations. The first transition at that point whose mean Kane energy is 1 eV or more lies 2.29 eV higher. But absorption is strong just above that gap, so the transition across the least direct gap doesn't describe the edge.", "The polarisations' onsets lie close together: their spread, from where one reaches 1 per μm to where all do, is 0.06 eV.", "Up to 10 eV, the mean ε₂, smoothed by 0.1 eV, has 7 peaks, of which the lowest in energy and the most prominent are 1.7 at 2.9 eV, 3.7 at 3.8 eV, 5.2 at 5.1 eV and 3.7 at 6.2 eV.", "The mean index rises by 0.1752 from 656 to 486 nm, for an Abbe number of 5.8, which doesn't count, since the crystal absorbs at or near those wavelengths.", "Sunlight (AM1.5G) offers 5.9 mA/cm² above the band gap of 2.52 eV, of which a film 500 nm thick on a mirror, with no reflection at its front, absorbs 3.0 by direct transitions. With only the radiative loss of a perfect absorber with that gap, a film's efficiency would be 6.1%.", "The remaining notes are on the crystal's structure and ground state.", "Its volume ends 6% smaller than in the measured structure from which it began. The calculation leaves out thermal and zero-point expansion.", "In our tests on crystals of molecules, so narrow a gap in r²SCAN+rVV10 was typically 25 to 40% narrower than HSE06's, which may itself be too narrow."]}, "run_times": {"this_property": ["HSE06 single point with band energies (64 atoms, 18 k-points, bands at 6 k-points): 64 s on 32 vCPUs (Intel Xeon).", "r²SCAN+rVV10 single point with independent-particle optics (64 atoms, 30 k-points, 267 bands, k·p interpolation between the k-points): 1.9 min on 16 vCPUs (Intel Xeon).", "r²SCAN+rVV10 single point with independent-particle optics (64 atoms, 30 k-points, 1 k-point for the optics, 83 empty bands): 41 s on 16 vCPUs (AMD EPYC).", "Together these used 76 vCPU-minutes."]}}